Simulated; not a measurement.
{"formula": "YZnGa2", "space_group": "Cmcm", "property": "plasma frequency and Fermi velocity", "method": {"name": "r²SCAN", "program": "The DFT code and BoltzTraP2 26.3.1", "known_error": "In our tests on 28 metals, its plasma frequencies missed the measured ones by 13% in the median and were mostly too high, most of all in the magnets Fe and FeSn, at 1.7 and 2.6 times the measured."}, "notes": ["BoltzTraP2 interpolated the bands from 561 irreducible k-points. The sums over the Fermi surface are at 300 K, without spin–orbit coupling. The plasma frequency is Drude's, unscreened. All electrons are taken to have one mean free path λ, which isn't calculated. Correlations that make electrons heavier are left out."], "structure": {"cell": {"a": 4.271, "b": 10.578, "c": 6.64}, "sites": [["Y", "4c", 0, 0.0871, 0.25], ["Zn", "4c", 0, 0.799, 0.25], ["Ga", "8f", 0, 0.3826, 0.0556]], "relaxed_in": "r²SCAN", "starting_structure": "a calculated one from the Alexandria database"}, "values": {"plasma_frequency_eV": 4.36, "rms_fermi_velocity_1e5_m_per_s": 6.25, "resistivity_times_mean_free_path_1e-16_ohm_m2": 17.3, "lowest_plasma_frequency_eV": 4.04, "highest_plasma_frequency_eV": 4.8, "resistivity_times_mean_free_path_along_best_axis_1e-16_ohm_m2": 16.4, "resistivity_times_mean_free_path_along_worst_axis_1e-16_ohm_m2": 18.9}, "ground_state": {"method": "r²SCAN", "program": "dft", "energy_above_hull_meV_per_atom": 97, "magnetic_order": "none"}, "notes_on_the_results": {"notes": ["The plasma frequency is 4.80 eV along b, 4.19 along c and 4.04 along a, with a root mean square of 4.36. On their own k-mesh, these sums have 0.35 states per eV and atom at the Fermi level.", "The resistivity times λ is 16.4 × 10⁻¹⁶ Ω m² along b, 16.8 along c and 18.9 along a, with a harmonic mean of 17.3."]}, "run_times": {"this_property": ["r²SCAN single point with band energies (8 atoms, 300 k-points, bands at 102 k-points): 10 s on 4 vCPUs (AMD EPYC).", "r²SCAN single point with band energies, 4 runs (8 atoms, 300 k-points): from 7 s (bands at 240 k-points) to 16 s (bands at 320 k-points) on 16 vCPUs, summing to 40 s.", "BoltzTraP2, band interpolation and Boltzmann transport, 3 runs (8 atoms, 5 bands): from 5 s (102 irreducible k-points) to 8 s (561 irreducible k-points) on 4 vCPUs (AMD EPYC), summing to 19 s.", "Together these used 13 vCPU-minutes."]}}